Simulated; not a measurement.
{"fragment": "OOH", "formula": "HO2", "covered_by": "Cl*, 8 in the cell, or 7.8 a nm²", "face": "Ir(111)", "about": "Part of a network of reactions for the thermal atomic layer deposition of Ir on itself. The slab was cut from the crystal at rev-vdW-DF2's lattice (a = 3.859 Å), and is 11.1 Å thick, with its lowest 67% of atoms held. In rev-vdW-DF2's tests of this slab with Cl, CO and an adatom, a finer k-mesh than the energies' moved an energy of adsorption by up to 0.02 eV (1.0%), a wider cell (where the site was the same) by 0.05 eV (2.3%), and more held layers by 0.06 eV (2.9%), where the percentages are of those energies' mean size.", "method": "Plane-wave PAW DFT in our DFT code. rev-vdW-DF2 made the structures and vibrations, from starts that learned potentials proposed, and r²SCAN+rVV10, optB88-vdW and RPBE are single points on those structures. optB88-vdW is close kin to rev-vdW-DF2, so their agreement shows little. RPBE has no dispersion, so it binds large fragments too weakly, to the slab and to each other. A star marks what is adsorbed. Energies are electronic, with no zero-point energy unless they say so. PET-MAD ran with D3 dispersion. The slab is Ir96, with its lowest 64 atoms held, in a cell of 1.03 nm² by 27.5 Å, with a dipole correction. Its k-mesh is 2×2 shifted for structures and 3×3 shifted for energies, which are extrapolated from a Gaussian smearing of 0.2 eV. Each energy had a search for lower electronic states. rev-vdW-DF2's also tested for a magnet, and the other methods have spin only where it found one. In a bond or a structure the slab's atoms are marked (s) and the layer's (l), and z is from the slab's highest atom under the layer alone. Atoms count as bonded within 1.22 times the sum of their covalent radii plus 0.1 Å, and hollows of different stacking aren't told apart. The layer's copies are spectators, and whatever the equation names is added to them. Every structure has that same count, which stay whole on the slab but are arranged anew, and its energy is taken against the layer alone, as its own search arranged it, which needn't be the lowest way. What is added can squeeze the spectators into the rest of a small cell, which can cost more than on a wide face at this coverage. Only a metal atom that is added, bare or in a complex, may bond to spectators, and not if one of its ligands is their like. Any other bond to one counts as another species, and so as another step. Whether such a layer would form, or last at a process's temperature, isn't tested here.", "the_layer_alone_in_rev-vdW-DF2": {"copies_by_their_bonds": {"Cl to 1 Ir": 4, "Cl to 3 Ir": 4}}, "known_errors": ["Against 9 binding energies of H, O and small molecules on Ru, Rh and Ir, derived from measurements, the mean absolute error was 0.33 eV (29% of the mean size) in rev-vdW-DF2, 0.49 (43%) in r²SCAN+rVV10, 0.33 (29%) in optB88-vdW and 0.29 (25%) in RPBE. In rev-vdW-DF2, all of them were too strong. RPBE's error is mostly that of NH₃ and two alkanes, which it binds too weakly or not at all. In rev-vdW-DF2, 7 differences between them of over 0.2 eV (0.61 on average) were 25% off, and 100% had the right sign. So rev-vdW-DF2 missed our pass mark (0.2 eV and 25%, with differences under 50% off and 85% right in sign). Trends between faces are barely tested. No measured case had a halogen, a precursor or a large ligand, or was on Mo or a compound.", "That check is of clean faces. Among spectators only two values were checked, water's binding among O on Ru and CO's barrier to burning among O on Rh (with 0.44 of a layer, against the measured 0.5), and the mean absolute error was 0.18 eV (20% of the mean size) in rev-vdW-DF2, 0.33 (37%) in r²SCAN+rVV10, 0.18 (21%) in optB88-vdW and 0.27 (30%) in RPBE. These are too few for a pass.", "A lower arrangement may exist. A fragment that is no step's reactant has seldom had such a start.", "Of 161 random states and tops on covered faces, a search twice as long from another seed found one lower by over 0.1 eV for 29 (18%), by 1.12 eV at most, and only a higher one for 25. It found one for 1 of the 2 that had none.", "In 14 random cases with no spin in the narrower cells, VASP's r²SCAN+rVV10 gave the saddles' heights over their two ends within 0.008 eV of this program's on average (1.0% of their mean size), and 0.04 eV at worst."], "search": "The learned potential PET-MAD relaxed 72 starts, and then 32 changes to the lowest. Another learned potential relaxed the lowest again. DFT relaxed 5 of the proposed structures.", "outcome": "No minimum was found in which it and the layer both stay whole, with no bond between them that would count as another species. In rev-vdW-DF2 the lowest of the starts that broke gave OH* + O*.", "run_times": ["a search for a fragment's layers with the learned potential PET-MAD (112 atoms): 2,053 s on 16 vCPUs (AMD EPYC).", "anneals by molecular dynamics, and relaxations with a learned potential, and not DFT (104 atoms): 101 s on one shared H100.", "relaxations with a learned potential, and not DFT, 2 runs (104 to 107 atoms): 1 to 2 s each on one shared H100.", "rev-vdW-DF2 relaxation of a slab in our DFT code, 9 runs (104 to 107 atoms): 65 to 415 s each on 16 vCPUs (AMD EPYC, Intel Xeon).", "rev-vdW-DF2 single point on a slab in our DFT code, with a search for lower electronic states, 2 runs (104 atoms): 75 to 400 s each on 16 vCPUs (AMD EPYC).", "a search for a fragment's poses with the learned potential PET-MAD (99 atoms): 360 s on 16 vCPUs (AMD EPYC).", "a search for a fragment's poses among spectators with the learned potential PET-MAD (107 atoms): 739 s on 16 vCPUs (Intel Xeon).", "r²SCAN+rVV10 single point on a slab in our DFT code, with a search for lower electronic states (104 atoms): 242 s on 16 vCPUs (AMD EPYC).", "optB88-vdW single point on a slab in our DFT code, with a search for lower electronic states (104 atoms): 56 s on 16 vCPUs (AMD EPYC).", "RPBE single point on a slab in our DFT code, with a search for lower electronic states (104 atoms): 60 s on 16 vCPUs (AMD EPYC)."]}